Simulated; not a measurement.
{"formula": "Pd5AlSn", "space_group": "P4/mmm", "property": "optical response and colour of a metal", "method": {"name": "r²SCAN", "program": "dft", "known_error": "In our tests on 21 metals, its reflectance near 633 nm missed the measured one by 4 percentage points in the median, but by 19 to 28 in copper, TiN and AuAl₂, and in an earlier test by 38 in VN."}, "notes": ["The spectrum is that of independent particles, without local fields or spin–orbit coupling. The free electrons' damping isn't calculated, but taken as 0.1 eV. The transitions between bands are smeared by 0.1 eV, and their lifetimes, which would smooth peaks and dips, are left out.", "A reflectance is a flat surface's at normal incidence, and the colour is that of its mirror reflection in daylight. They and ε are means over polarisations. The film is free-standing and has that mean ε, and the sunlight is AM1.5G. The sphere is far smaller than the wavelength, and a value for a range is a mean over photon energy.", "The lowest plasmon is taken as the first energy at which ε₁ rises through zero with an ε₂ under 2, or under 5 if that zero is sharp."], "structure": {"cell": {"a": 4.049, "c": 6.858}, "sites": [["Pd", "1a", 0, 0, 0], ["Pd", "4i", 0, 0.5, 0.2863], ["Al", "1b", 0, 0, 0.5], ["Sn", "1c", 0.5, 0.5, 0]], "relaxed_in": "r²SCAN", "starting_structure": "a calculated one from the Alexandria database"}, "values": {"unscreened_plasma_energy_of_free_electrons_eV": 5.5, "least_unscreened_plasma_energy_over_polarisations_eV": 5.42, "polarisation_of_plasmon_and_onset": "none, as they are those of the mean ε", "lowest_plasmon_eV": null, "interband_onset_eV": null, "reflectance_percent": {"450 nm": 55, "550 nm": 58, "633 nm": 62, "650 nm": 63}, "permittivity_at_633_nm": {"ε1": -7.8, "ε2": 16}, "interband_ε2": {"0.5 eV": 20, "0.75 eV": 28, "1 eV": 51, "1.25 eV": 40, "1.5 eV": 24, "2 eV": 15, "3 eV": 10, "5 eV": 5.5}, "plasmonic_quality_−ε1/ε2_at_633_nm": 0.49, "colour_CIELAB": {"L*": 81, "a*": 1, "b*": 3, "C*": 4}, "sunlight_absorbed_by_an_opaque_piece_percent": 35, "daylight_through_a_10_nm_film_percent": 28, "width_of_hyperbolic_range_eV": 0.0, "absorption_of_a_small_sphere_in_water_um2_per_um3": {"400 to 700 nm": 20, "700 to 1350 nm": 4.1}, "mean_interband_ε2_from_800_to_2500_nm": 34}, "ground_state": {"method": "r²SCAN", "program": "dft", "energy_above_hull_meV_per_atom": 79, "magnetic_order": "none"}, "notes_on_the_results": {"notes": ["The free electrons' plasma energy is 5.50 eV (5.4 across c and 5.7 along c). The mean ε₁ first rises through zero at 0.86 eV, but with an ε₂ of 41 that is too damped to count as a plasmon. The mean ε has no plasmon up to 24 eV.", "Up to 8 eV, the mean ε₂ of the transitions between bands has a local peak of 52 at 1.0 eV. It is already over 1 at 0.3 eV, the lowest energy that is looked at, so no onset is given.", "At 633 nm, depending on the polarisation, it reflects 59% across c and 67% along c, a contrast of 8 points.", "The absorption of a small sphere of it in water has no strong, clear peak between 0.5 and 5 eV, but rises to 74 μm² per μm³ by 5 eV. The sphere's plasmon needs ε₁ near −3.5 and a small ε₂.", "From 5.25 eV to 5.76 eV, ε₁ is negative for one polarisation and positive for another, and that is the widest of several such stretches. But to count as hyperbolic it has to be larger in size than ε₂ in both, and no such range is 0.05 eV wide. Within that stretch it comes nearest at 5.64 eV, where ε is −0.77 + 4.9i across c and 0.31 + 5.3i along c."]}, "run_times": {"this_property": ["r²SCAN single point with independent-particle optics (7 atoms, 512 k-points, 115 bands, k·p interpolation between the k-points): 89 s on 4 vCPUs (Intel Xeon)."]}}